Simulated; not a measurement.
{"series": "N atoms in place of O in amorphous In–Ga–Zn oxides in which Zn is 1/3 of the cations", "what_changes": "how much of the rest is Ga, in place of In, and the rate of cooling where the members' names differ in it", "about": "These values are gathered from the members' own records, and the series may have further members that aren't given here. A pair of members is compared in the methods that have both. The methods disagree on it if two put it in opposite orders, each by more than any stated margin, and it's otherwise too close to tell if one is within that margin. Signs are counted likewise. A percentage is null where the mean size is within the margin. Agreement between methods doesn't show that they're right.", "quantities": [{"quantity": "the mean over sites of the level (+1/−1) from the conduction edge, in eV", "methods_and_checks": ["Plane-wave PAW DFT in our DFT code, in periodic amorphous cells of about 72 metal atoms that a learned potential quenched and r²SCAN relaxed. r²SCAN found the structures, and the hybrids are single points there. DD-PBE0 has 1/ε∞ of exact exchange, and HISS is a double range-separated hybrid. Each site is an O that was chosen at random, apart from its cell's others. \"HSE06, relaxed\" is no single point, but has each structure converged again in HSE06. At each charge DFT relaxed starting structures about the site. Where a first round of those gave a form of the wanted sort, with an even number of electrons, a learned potential proposed more. The lowest form of that sort was taken, which needn't be the lowest in the cell. Where hops were searched, it then settled, step by step, into any lower minimum that it reaches with its charge kept, either over less than 0.2 eV or, if that minimum is no hop away, by a way no higher than its lowest hop. The film wasn't annealed about it. At −1 it's the ion N³⁻ at the chosen O's site, or within 2.5 Å of it. At 0 that N has one hole, and at +1 it's bonded to a neighbouring O, wherever the two then lie. A lone N with two holes, or one that is bonded to several O, wasn't searched. A single hole counts as trapped if two atoms have at least 0.45 of its spin in r²SCAN, by Hirshfeld's moments. r²SCAN tends to spread a hole, and to distort the film too little about it. It may find none where a hybrid would, and the hybrids' single points may bind one too weakly. That, or a missed form, would make the correlation energy U too low. A formation energy has the Fermi level at the same method's conduction edge, counts N from ½N₂ and O from ½O₂ at rest, and has Kumagai and Oba's correction for a charge's images. A level (q/q′) is the Fermi level at which those charges' lowest forms tie. Unless they say otherwise, levels are counted from the same method's conduction edge in the perfect cell, with its atoms at rest, so a positive one is in the band. The valence edge is that cell's highest filled level, and a level under it means that the holes would rather be in the band. Two charges' forms may lie at different places, and what is calculated from both then includes the energy of that move. A site that has no such form, as one that traps nothing, has no value. Two sites that lead to one form count once. The methods share their sites, so they can agree on a difference that is only the sites' scatter. At 30 sites of ten such defects in three compositions, r²SCAN's search was repeated with up to twice the starts and other random shakes. Of their 55 forms, 51 kept their energy within 0.05 eV. The other four differed by 0.3 to 0.5 eV (20 to 35% of r²SCAN's mean gap), two each way, so a search can miss a lower form. In cells four times as large, relaxed again in r²SCAN at the lower cutoff and with no new search, 55 formation energies moved by 0.13 eV, and 39 levels by 0.12 (root mean squares; both about 9% of that gap). Those of charged added O, of two holes and of two trapped electrons moved by up to 0.5. At the same structures, 16 r²SCAN levels differed in VASP by 0.04 eV, and 47 formation energies by 0.08 (root mean squares; 3 and 6% of that gap). From each method's conduction edge, 27 two-electron levels of added O, and of N, F or Cl in an O's place, lay on average 0.60 eV higher in r²SCAN than in the RPA with G₀W₀'s edge, and 0.42 higher in HSE06 (20 and 14% of G₀W₀'s gap). DD-PBE0's and HISS's differed from the RPA's by 2 and 4% of it (root mean squares). No energy or level of this defect in an amorphous film was compared with a measurement, so those and their trends with composition are unchecked. In crystals, the enthalpies of making Zn₃N₂, GaN and InN from their metals' oxides and N₂, with O₂ given off, were compared with measured ones, at 298 K and with r²SCAN's harmonic modes. HSE06's were 8% too low (0.39 eV for each N; a root mean square), which misses our bar of 0.2 eV, DD-PBE0's 8%, r²SCAN's 6% and HISS's 3%. HSE06's changes between metals were off by 22% of the measured changes, within our bar of 50%. In crystalline ZnO, the (0/−1) level's depth under the conduction edge was compared with a measured optical threshold. HSE06's was 45% too shallow (0.95 eV), which misses our bar of 0.3 eV, r²SCAN's 72%, DD-PBE0's 30% and HISS's 27%, though a threshold can overstate a level's depth. There HSE06 puts most of the neutral form's hole on N, as is observed. The level's change between oxides is unchecked. HSE06's gap of amorphous InGaZnO₄ is 21% under measured ones, and DD-PBE0's and HISS's are 8 to 9% over."], "members": [{"member": "In:Ga:Zn = 2:0:1, cooled at 30 K/ps", "note": "Over 16 of 16 sites, with a standard error of about 0.07.", "r²SCAN": -0.08, "HSE06": -0.24, "DD-PBE0": -0.52, "HISS": -0.64, "HSE06, relaxed": -0.27}, {"member": "In:Ga:Zn = 5:1:3, cooled at 10 K/ps", "note": "Over 11 of 12 sites, with a standard error of about 0.09.", "r²SCAN": -0.41, "HSE06": -0.53, "DD-PBE0": -0.86, "HISS": -0.91, "HSE06, relaxed": -0.57}, {"member": "In:Ga:Zn = 3:1:2, cooled at 10 K/ps", "note": "Over 13 of 14 sites, with a standard error of about 0.06.", "r²SCAN": -0.4, "HSE06": -0.54, "DD-PBE0": -0.89, "HISS": -0.95, "HSE06, relaxed": -0.58}, {"member": "In:Ga:Zn = 4:2:3, cooled at 10 K/ps", "note": "Over 11 of 12 sites, with a standard error of about 0.06.", "r²SCAN": -0.58, "HSE06": -0.75, "DD-PBE0": -1.12, "HISS": -1.15, "HSE06, relaxed": -0.78}, {"member": "In:Ga:Zn = 1:1:1, cooled at 10 K/ps", "note": "Over 31 of 32 sites, with a standard error of about 0.04.", "r²SCAN": -0.74, "HSE06": -0.93, "DD-PBE0": -1.34, "HISS": -1.34, "HSE06, relaxed": -0.96}, {"member": "In:Ga:Zn = 1:3:2, cooled at 10 K/ps", "note": "Over 15 of 16 sites, with a standard error of about 0.05.", "r²SCAN": -0.98, "HSE06": -1.2, "DD-PBE0": -1.69, "HISS": -1.63, "HSE06, relaxed": -1.23}, {"member": "In:Ga:Zn = 0:2:1, cooled at 10 K/ps", "note": "Over 16 of 16 sites, with a standard error of about 0.06.", "r²SCAN": -1.19, "HSE06": -1.44, "DD-PBE0": -2.01, "HISS": -1.88, "HSE06, relaxed": -1.45}], "agreement": {"margin": 0.12, "all methods": {"on_each_member's_sign": {"agree": 6, "disagree": 0, "too_close_to_tell": 1}, "on_each_pair's_order": {"agree": 20, "disagree": 0, "too_close_to_tell": 1}}, "HSE06 against r²SCAN": {"on_each_member's_sign": {"agree": 6, "disagree": 0, "too_close_to_tell": 1}, "on_each_pair's_order": {"agree": 20, "disagree": 0, "too_close_to_tell": 1}, "mean_difference": -0.179, "mean_absolute_difference_as_percent_of_the_mean_size": 28.5, "mean_absolute_difference_in_changes_between_members_as_percent_of_their_mean_size": 12.0}, "DD-PBE0 against r²SCAN": {"on_each_member's_sign": {"agree": 6, "disagree": 0, "too_close_to_tell": 1}, "on_each_pair's_order": {"agree": 20, "disagree": 0, "too_close_to_tell": 1}, "mean_difference": -0.579, "mean_absolute_difference_as_percent_of_the_mean_size": 92.5, "mean_absolute_difference_in_changes_between_members_as_percent_of_their_mean_size": 36.7}, "HISS against r²SCAN": {"on_each_member's_sign": {"agree": 6, "disagree": 0, "too_close_to_tell": 1}, "on_each_pair's_order": {"agree": 20, "disagree": 0, "too_close_to_tell": 1}, "mean_difference": -0.589, "mean_absolute_difference_as_percent_of_the_mean_size": 94.1, "mean_absolute_difference_in_changes_between_members_as_percent_of_their_mean_size": 16.8}, "HSE06, relaxed against r²SCAN": {"on_each_member's_sign": {"agree": 6, "disagree": 0, "too_close_to_tell": 1}, "on_each_pair's_order": {"agree": 20, "disagree": 0, "too_close_to_tell": 1}, "mean_difference": -0.209, "mean_absolute_difference_as_percent_of_the_mean_size": 33.3, "mean_absolute_difference_in_changes_between_members_as_percent_of_their_mean_size": 9.8}}}, {"quantity": "the mean over sites of the level (+1/0) from the conduction edge, in eV", "methods_and_checks": ["Plane-wave PAW DFT in our DFT code, in periodic amorphous cells of about 72 metal atoms that a learned potential quenched and r²SCAN relaxed. r²SCAN found the structures, and the hybrids are single points there. DD-PBE0 has 1/ε∞ of exact exchange, and HISS is a double range-separated hybrid. Each site is an O that was chosen at random, apart from its cell's others. \"HSE06, relaxed\" is no single point, but has each structure converged again in HSE06. At each charge DFT relaxed starting structures about the site. Where a first round of those gave a form of the wanted sort, with an even number of electrons, a learned potential proposed more. The lowest form of that sort was taken, which needn't be the lowest in the cell. Where hops were searched, it then settled, step by step, into any lower minimum that it reaches with its charge kept, either over less than 0.2 eV or, if that minimum is no hop away, by a way no higher than its lowest hop. The film wasn't annealed about it. At −1 it's the ion N³⁻ at the chosen O's site, or within 2.5 Å of it. At 0 that N has one hole, and at +1 it's bonded to a neighbouring O, wherever the two then lie. A lone N with two holes, or one that is bonded to several O, wasn't searched. A single hole counts as trapped if two atoms have at least 0.45 of its spin in r²SCAN, by Hirshfeld's moments. r²SCAN tends to spread a hole, and to distort the film too little about it. It may find none where a hybrid would, and the hybrids' single points may bind one too weakly. That, or a missed form, would make the correlation energy U too low. A formation energy has the Fermi level at the same method's conduction edge, counts N from ½N₂ and O from ½O₂ at rest, and has Kumagai and Oba's correction for a charge's images. A level (q/q′) is the Fermi level at which those charges' lowest forms tie. Unless they say otherwise, levels are counted from the same method's conduction edge in the perfect cell, with its atoms at rest, so a positive one is in the band. The valence edge is that cell's highest filled level, and a level under it means that the holes would rather be in the band. Two charges' forms may lie at different places, and what is calculated from both then includes the energy of that move. A site that has no such form, as one that traps nothing, has no value. Two sites that lead to one form count once. The methods share their sites, so they can agree on a difference that is only the sites' scatter. At 30 sites of ten such defects in three compositions, r²SCAN's search was repeated with up to twice the starts and other random shakes. Of their 55 forms, 51 kept their energy within 0.05 eV. The other four differed by 0.3 to 0.5 eV (20 to 35% of r²SCAN's mean gap), two each way, so a search can miss a lower form. In cells four times as large, relaxed again in r²SCAN at the lower cutoff and with no new search, 55 formation energies moved by 0.13 eV, and 39 levels by 0.12 (root mean squares; both about 9% of that gap). Those of charged added O, of two holes and of two trapped electrons moved by up to 0.5. At the same structures, 16 r²SCAN levels differed in VASP by 0.04 eV, and 47 formation energies by 0.08 (root mean squares; 3 and 6% of that gap). From each method's conduction edge, 27 two-electron levels of added O, and of N, F or Cl in an O's place, lay on average 0.60 eV higher in r²SCAN than in the RPA with G₀W₀'s edge, and 0.42 higher in HSE06 (20 and 14% of G₀W₀'s gap). DD-PBE0's and HISS's differed from the RPA's by 2 and 4% of it (root mean squares). No energy or level of this defect in an amorphous film was compared with a measurement, so those and their trends with composition are unchecked. In crystals, the enthalpies of making Zn₃N₂, GaN and InN from their metals' oxides and N₂, with O₂ given off, were compared with measured ones, at 298 K and with r²SCAN's harmonic modes. HSE06's were 8% too low (0.39 eV for each N; a root mean square), which misses our bar of 0.2 eV, DD-PBE0's 8%, r²SCAN's 6% and HISS's 3%. HSE06's changes between metals were off by 22% of the measured changes, within our bar of 50%. In crystalline ZnO, the (0/−1) level's depth under the conduction edge was compared with a measured optical threshold. HSE06's was 45% too shallow (0.95 eV), which misses our bar of 0.3 eV, r²SCAN's 72%, DD-PBE0's 30% and HISS's 27%, though a threshold can overstate a level's depth. There HSE06 puts most of the neutral form's hole on N, as is observed. The level's change between oxides is unchecked. HSE06's gap of amorphous InGaZnO₄ is 21% under measured ones, and DD-PBE0's and HISS's are 8 to 9% over."], "members": [{"member": "In:Ga:Zn = 2:0:1, cooled at 30 K/ps", "note": "Over 15 of 16 sites, with a standard error of about 0.12.", "r²SCAN": -0.08, "HSE06": -0.08, "DD-PBE0": -0.37, "HISS": -0.59, "HSE06, relaxed": -0.11}, {"member": "In:Ga:Zn = 5:1:3, cooled at 10 K/ps", "note": "Over 11 of 12 sites, with a standard error of about 0.12.", "r²SCAN": -0.55, "HSE06": -0.51, "DD-PBE0": -0.83, "HISS": -0.97, "HSE06, relaxed": -0.54}, {"member": "In:Ga:Zn = 3:1:2, cooled at 10 K/ps", "note": "Over 13 of 14 sites, with a standard error of about 0.14.", "r²SCAN": -0.51, "HSE06": -0.5, "DD-PBE0": -0.86, "HISS": -1.04, "HSE06, relaxed": -0.53}, {"member": "In:Ga:Zn = 4:2:3, cooled at 10 K/ps", "note": "Over 11 of 12 sites, with a standard error of about 0.07.", "r²SCAN": -0.73, "HSE06": -0.76, "DD-PBE0": -1.15, "HISS": -1.31, "HSE06, relaxed": -0.78}, {"member": "In:Ga:Zn = 1:1:1, cooled at 10 K/ps", "note": "Over 31 of 32 sites, with a standard error of about 0.07.", "r²SCAN": -0.95, "HSE06": -1.0, "DD-PBE0": -1.43, "HISS": -1.54, "HSE06, relaxed": -1.03}, {"member": "In:Ga:Zn = 1:3:2, cooled at 10 K/ps", "note": "Over 15 of 16 sites, with a standard error of about 0.12.", "r²SCAN": -1.07, "HSE06": -1.15, "DD-PBE0": -1.68, "HISS": -1.74, "HSE06, relaxed": -1.17}, {"member": "In:Ga:Zn = 0:2:1, cooled at 10 K/ps", "note": "Over 16 of 16 sites, with a standard error of about 0.07.", "r²SCAN": -1.37, "HSE06": -1.48, "DD-PBE0": -2.11, "HISS": -2.07, "HSE06, relaxed": -1.5}], "agreement": {"margin": 0.2, "all methods": {"on_each_member's_sign": {"agree": 6, "disagree": 0, "too_close_to_tell": 1}, "on_each_pair's_order": {"agree": 18, "disagree": 0, "too_close_to_tell": 3}}, "HSE06 against r²SCAN": {"on_each_member's_sign": {"agree": 6, "disagree": 0, "too_close_to_tell": 1}, "on_each_pair's_order": {"agree": 18, "disagree": 0, "too_close_to_tell": 3}, "mean_difference": -0.0314, "mean_absolute_difference_as_percent_of_the_mean_size": 6.1, "mean_absolute_difference_in_changes_between_members_as_percent_of_their_mean_size": 12.6}, "DD-PBE0 against r²SCAN": {"on_each_member's_sign": {"agree": 6, "disagree": 0, "too_close_to_tell": 1}, "on_each_pair's_order": {"agree": 18, "disagree": 0, "too_close_to_tell": 3}, "mean_difference": -0.453, "mean_absolute_difference_as_percent_of_the_mean_size": 60.3, "mean_absolute_difference_in_changes_between_members_as_percent_of_their_mean_size": 39.9}, "HISS against r²SCAN": {"on_each_member's_sign": {"agree": 6, "disagree": 0, "too_close_to_tell": 1}, "on_each_pair's_order": {"agree": 18, "disagree": 0, "too_close_to_tell": 3}, "mean_difference": -0.571, "mean_absolute_difference_as_percent_of_the_mean_size": 76.0, "mean_absolute_difference_in_changes_between_members_as_percent_of_their_mean_size": 22.6}, "HSE06, relaxed against r²SCAN": {"on_each_member's_sign": {"agree": 6, "disagree": 0, "too_close_to_tell": 1}, "on_each_pair's_order": {"agree": 18, "disagree": 0, "too_close_to_tell": 3}, "mean_difference": -0.0571, "mean_absolute_difference_as_percent_of_the_mean_size": 8.0, "mean_absolute_difference_in_changes_between_members_as_percent_of_their_mean_size": 11.7}}}, {"quantity": "the mean over sites of the level (0/−1) from the conduction edge, in eV", "methods_and_checks": ["Plane-wave PAW DFT in our DFT code, in periodic amorphous cells of about 72 metal atoms that a learned potential quenched and r²SCAN relaxed. r²SCAN found the structures, and the hybrids are single points there. DD-PBE0 has 1/ε∞ of exact exchange, and HISS is a double range-separated hybrid. Each site is an O that was chosen at random, apart from its cell's others. \"HSE06, relaxed\" is no single point, but has each structure converged again in HSE06. At each charge DFT relaxed starting structures about the site. Where a first round of those gave a form of the wanted sort, with an even number of electrons, a learned potential proposed more. The lowest form of that sort was taken, which needn't be the lowest in the cell. Where hops were searched, it then settled, step by step, into any lower minimum that it reaches with its charge kept, either over less than 0.2 eV or, if that minimum is no hop away, by a way no higher than its lowest hop. The film wasn't annealed about it. At −1 it's the ion N³⁻ at the chosen O's site, or within 2.5 Å of it. At 0 that N has one hole, and at +1 it's bonded to a neighbouring O, wherever the two then lie. A lone N with two holes, or one that is bonded to several O, wasn't searched. A single hole counts as trapped if two atoms have at least 0.45 of its spin in r²SCAN, by Hirshfeld's moments. r²SCAN tends to spread a hole, and to distort the film too little about it. It may find none where a hybrid would, and the hybrids' single points may bind one too weakly. That, or a missed form, would make the correlation energy U too low. A formation energy has the Fermi level at the same method's conduction edge, counts N from ½N₂ and O from ½O₂ at rest, and has Kumagai and Oba's correction for a charge's images. A level (q/q′) is the Fermi level at which those charges' lowest forms tie. Unless they say otherwise, levels are counted from the same method's conduction edge in the perfect cell, with its atoms at rest, so a positive one is in the band. The valence edge is that cell's highest filled level, and a level under it means that the holes would rather be in the band. Two charges' forms may lie at different places, and what is calculated from both then includes the energy of that move. A site that has no such form, as one that traps nothing, has no value. Two sites that lead to one form count once. The methods share their sites, so they can agree on a difference that is only the sites' scatter. At 30 sites of ten such defects in three compositions, r²SCAN's search was repeated with up to twice the starts and other random shakes. Of their 55 forms, 51 kept their energy within 0.05 eV. The other four differed by 0.3 to 0.5 eV (20 to 35% of r²SCAN's mean gap), two each way, so a search can miss a lower form. In cells four times as large, relaxed again in r²SCAN at the lower cutoff and with no new search, 55 formation energies moved by 0.13 eV, and 39 levels by 0.12 (root mean squares; both about 9% of that gap). Those of charged added O, of two holes and of two trapped electrons moved by up to 0.5. At the same structures, 16 r²SCAN levels differed in VASP by 0.04 eV, and 47 formation energies by 0.08 (root mean squares; 3 and 6% of that gap). From each method's conduction edge, 27 two-electron levels of added O, and of N, F or Cl in an O's place, lay on average 0.60 eV higher in r²SCAN than in the RPA with G₀W₀'s edge, and 0.42 higher in HSE06 (20 and 14% of G₀W₀'s gap). DD-PBE0's and HISS's differed from the RPA's by 2 and 4% of it (root mean squares). No energy or level of this defect in an amorphous film was compared with a measurement, so those and their trends with composition are unchecked. In crystals, the enthalpies of making Zn₃N₂, GaN and InN from their metals' oxides and N₂, with O₂ given off, were compared with measured ones, at 298 K and with r²SCAN's harmonic modes. HSE06's were 8% too low (0.39 eV for each N; a root mean square), which misses our bar of 0.2 eV, DD-PBE0's 8%, r²SCAN's 6% and HISS's 3%. HSE06's changes between metals were off by 22% of the measured changes, within our bar of 50%. In crystalline ZnO, the (0/−1) level's depth under the conduction edge was compared with a measured optical threshold. HSE06's was 45% too shallow (0.95 eV), which misses our bar of 0.3 eV, r²SCAN's 72%, DD-PBE0's 30% and HISS's 27%, though a threshold can overstate a level's depth. There HSE06 puts most of the neutral form's hole on N, as is observed. The level's change between oxides is unchecked. HSE06's gap of amorphous InGaZnO₄ is 21% under measured ones, and DD-PBE0's and HISS's are 8 to 9% over."], "members": [{"member": "In:Ga:Zn = 2:0:1, cooled at 30 K/ps", "note": "Over 15 of 16 sites, with a standard error of about 0.08.", "r²SCAN": -0.07, "HSE06": -0.36, "DD-PBE0": -0.65, "HISS": -0.65, "HSE06, relaxed": -0.4}, {"member": "In:Ga:Zn = 5:1:3, cooled at 10 K/ps", "note": "Over 10 of 12 sites, with a standard error of about 0.15.", "r²SCAN": -0.25, "HSE06": -0.55, "DD-PBE0": -0.86, "HISS": -0.83, "HSE06, relaxed": -0.58}, {"member": "In:Ga:Zn = 3:1:2, cooled at 10 K/ps", "note": "Over 13 of 14 sites, with a standard error of about 0.15.", "r²SCAN": -0.28, "HSE06": -0.58, "DD-PBE0": -0.91, "HISS": -0.87, "HSE06, relaxed": -0.62}, {"member": "In:Ga:Zn = 4:2:3, cooled at 10 K/ps", "note": "Over 12 of 12 sites, with a standard error of about 0.11.", "r²SCAN": -0.41, "HSE06": -0.71, "DD-PBE0": -1.06, "HISS": -0.94, "HSE06, relaxed": -0.74}, {"member": "In:Ga:Zn = 1:1:1, cooled at 10 K/ps", "note": "Over 32 of 32 sites, with a standard error of about 0.06.", "r²SCAN": -0.51, "HSE06": -0.84, "DD-PBE0": -1.23, "HISS": -1.12, "HSE06, relaxed": -0.87}, {"member": "In:Ga:Zn = 1:3:2, cooled at 10 K/ps", "note": "Over 14 of 16 sites, with a standard error of about 0.08.", "r²SCAN": -0.8, "HSE06": -1.16, "DD-PBE0": -1.61, "HISS": -1.44, "HSE06, relaxed": -1.19}, {"member": "In:Ga:Zn = 0:2:1, cooled at 10 K/ps", "note": "Over 16 of 16 sites, with a standard error of about 0.10.", "r²SCAN": -1.0, "HSE06": -1.39, "DD-PBE0": -1.92, "HISS": -1.69, "HSE06, relaxed": -1.41}], "agreement": {"margin": 0.22, "all methods": {"on_each_member's_sign": {"agree": 6, "disagree": 0, "too_close_to_tell": 1}, "on_each_pair's_order": {"agree": 14, "disagree": 0, "too_close_to_tell": 7}}, "HSE06 against r²SCAN": {"on_each_member's_sign": {"agree": 6, "disagree": 0, "too_close_to_tell": 1}, "on_each_pair's_order": {"agree": 14, "disagree": 0, "too_close_to_tell": 7}, "mean_difference": -0.324, "mean_absolute_difference_as_percent_of_the_mean_size": 68.4, "mean_absolute_difference_in_changes_between_members_as_percent_of_their_mean_size": 10.9}, "DD-PBE0 against r²SCAN": {"on_each_member's_sign": {"agree": 6, "disagree": 0, "too_close_to_tell": 1}, "on_each_pair's_order": {"agree": 14, "disagree": 0, "too_close_to_tell": 7}, "mean_difference": -0.703, "mean_absolute_difference_as_percent_of_the_mean_size": 148.2, "mean_absolute_difference_in_changes_between_members_as_percent_of_their_mean_size": 36.7}, "HISS against r²SCAN": {"on_each_member's_sign": {"agree": 6, "disagree": 0, "too_close_to_tell": 1}, "on_each_pair's_order": {"agree": 14, "disagree": 0, "too_close_to_tell": 7}, "mean_difference": -0.603, "mean_absolute_difference_as_percent_of_the_mean_size": 127.1, "mean_absolute_difference_in_changes_between_members_as_percent_of_their_mean_size": 15.3}, "HSE06, relaxed against r²SCAN": {"on_each_member's_sign": {"agree": 6, "disagree": 0, "too_close_to_tell": 1}, "on_each_pair's_order": {"agree": 14, "disagree": 0, "too_close_to_tell": 7}, "mean_difference": -0.356, "mean_absolute_difference_as_percent_of_the_mean_size": 75.0, "mean_absolute_difference_in_changes_between_members_as_percent_of_their_mean_size": 9.5}}}, {"quantity": "the mean over sites of the level (+1/−1) over the valence edge, in eV", "methods_and_checks": ["Plane-wave PAW DFT in our DFT code, in periodic amorphous cells of about 72 metal atoms that a learned potential quenched and r²SCAN relaxed. r²SCAN found the structures, and the hybrids are single points there. DD-PBE0 has 1/ε∞ of exact exchange, and HISS is a double range-separated hybrid. Each site is an O that was chosen at random, apart from its cell's others. \"HSE06, relaxed\" is no single point, but has each structure converged again in HSE06. At each charge DFT relaxed starting structures about the site. Where a first round of those gave a form of the wanted sort, with an even number of electrons, a learned potential proposed more. The lowest form of that sort was taken, which needn't be the lowest in the cell. Where hops were searched, it then settled, step by step, into any lower minimum that it reaches with its charge kept, either over less than 0.2 eV or, if that minimum is no hop away, by a way no higher than its lowest hop. The film wasn't annealed about it. At −1 it's the ion N³⁻ at the chosen O's site, or within 2.5 Å of it. At 0 that N has one hole, and at +1 it's bonded to a neighbouring O, wherever the two then lie. A lone N with two holes, or one that is bonded to several O, wasn't searched. A single hole counts as trapped if two atoms have at least 0.45 of its spin in r²SCAN, by Hirshfeld's moments. r²SCAN tends to spread a hole, and to distort the film too little about it. It may find none where a hybrid would, and the hybrids' single points may bind one too weakly. That, or a missed form, would make the correlation energy U too low. A formation energy has the Fermi level at the same method's conduction edge, counts N from ½N₂ and O from ½O₂ at rest, and has Kumagai and Oba's correction for a charge's images. A level (q/q′) is the Fermi level at which those charges' lowest forms tie. Unless they say otherwise, levels are counted from the same method's conduction edge in the perfect cell, with its atoms at rest, so a positive one is in the band. The valence edge is that cell's highest filled level, and a level under it means that the holes would rather be in the band. Two charges' forms may lie at different places, and what is calculated from both then includes the energy of that move. A site that has no such form, as one that traps nothing, has no value. Two sites that lead to one form count once. The methods share their sites, so they can agree on a difference that is only the sites' scatter. At 30 sites of ten such defects in three compositions, r²SCAN's search was repeated with up to twice the starts and other random shakes. Of their 55 forms, 51 kept their energy within 0.05 eV. The other four differed by 0.3 to 0.5 eV (20 to 35% of r²SCAN's mean gap), two each way, so a search can miss a lower form. In cells four times as large, relaxed again in r²SCAN at the lower cutoff and with no new search, 55 formation energies moved by 0.13 eV, and 39 levels by 0.12 (root mean squares; both about 9% of that gap). Those of charged added O, of two holes and of two trapped electrons moved by up to 0.5. At the same structures, 16 r²SCAN levels differed in VASP by 0.04 eV, and 47 formation energies by 0.08 (root mean squares; 3 and 6% of that gap). From each method's conduction edge, 27 two-electron levels of added O, and of N, F or Cl in an O's place, lay on average 0.60 eV higher in r²SCAN than in the RPA with G₀W₀'s edge, and 0.42 higher in HSE06 (20 and 14% of G₀W₀'s gap). DD-PBE0's and HISS's differed from the RPA's by 2 and 4% of it (root mean squares). No energy or level of this defect in an amorphous film was compared with a measurement, so those and their trends with composition are unchecked. In crystals, the enthalpies of making Zn₃N₂, GaN and InN from their metals' oxides and N₂, with O₂ given off, were compared with measured ones, at 298 K and with r²SCAN's harmonic modes. HSE06's were 8% too low (0.39 eV for each N; a root mean square), which misses our bar of 0.2 eV, DD-PBE0's 8%, r²SCAN's 6% and HISS's 3%. HSE06's changes between metals were off by 22% of the measured changes, within our bar of 50%. In crystalline ZnO, the (0/−1) level's depth under the conduction edge was compared with a measured optical threshold. HSE06's was 45% too shallow (0.95 eV), which misses our bar of 0.3 eV, r²SCAN's 72%, DD-PBE0's 30% and HISS's 27%, though a threshold can overstate a level's depth. There HSE06 puts most of the neutral form's hole on N, as is observed. The level's change between oxides is unchecked. HSE06's gap of amorphous InGaZnO₄ is 21% under measured ones, and DD-PBE0's and HISS's are 8 to 9% over."], "members": [{"member": "In:Ga:Zn = 2:0:1, cooled at 30 K/ps", "note": "Over 16 of 16 sites, with a standard error of about 0.06.", "r²SCAN": 0.77, "HSE06": 1.66, "DD-PBE0": 2.02, "HISS": 2.14, "HSE06, relaxed": 1.7}, {"member": "In:Ga:Zn = 5:1:3, cooled at 10 K/ps", "note": "Over 11 of 12 sites, with a standard error of about 0.07.", "r²SCAN": 0.64, "HSE06": 1.57, "DD-PBE0": 1.99, "HISS": 2.11, "HSE06, relaxed": 1.59}, {"member": "In:Ga:Zn = 3:1:2, cooled at 10 K/ps", "note": "Over 13 of 14 sites, with a standard error of about 0.07.", "r²SCAN": 0.7, "HSE06": 1.63, "DD-PBE0": 2.07, "HISS": 2.12, "HSE06, relaxed": 1.64}, {"member": "In:Ga:Zn = 4:2:3, cooled at 10 K/ps", "note": "Over 11 of 12 sites, with a standard error of about 0.06.", "r²SCAN": 0.54, "HSE06": 1.45, "DD-PBE0": 1.94, "HISS": 1.98, "HSE06, relaxed": 1.49}, {"member": "In:Ga:Zn = 1:1:1, cooled at 10 K/ps", "note": "Over 31 of 32 sites, with a standard error of about 0.04.", "r²SCAN": 0.63, "HSE06": 1.56, "DD-PBE0": 2.09, "HISS": 2.05, "HSE06, relaxed": 1.58}, {"member": "In:Ga:Zn = 1:3:2, cooled at 10 K/ps", "note": "Over 15 of 16 sites, with a standard error of about 0.04.", "r²SCAN": 0.69, "HSE06": 1.62, "DD-PBE0": 2.27, "HISS": 2.13, "HSE06, relaxed": 1.66}, {"member": "In:Ga:Zn = 0:2:1, cooled at 10 K/ps", "note": "Over 16 of 16 sites, with a standard error of about 0.07.", "r²SCAN": 0.68, "HSE06": 1.65, "DD-PBE0": 2.42, "HISS": 2.15, "HSE06, relaxed": 1.66}], "agreement": {"margin": 0.1, "all methods": {"on_each_member's_sign": {"agree": 7, "disagree": 0}, "on_each_pair's_order": {"agree": 3, "disagree": 0, "too_close_to_tell": 18}}, "HSE06 against r²SCAN": {"on_each_member's_sign": {"agree": 7, "disagree": 0}, "on_each_pair's_order": {"agree": 4, "disagree": 0, "too_close_to_tell": 17}, "mean_difference": 0.927, "mean_absolute_difference_as_percent_of_the_mean_size": 139.6, "mean_absolute_difference_in_changes_between_members_as_percent_of_their_mean_size": null}, "DD-PBE0 against r²SCAN": {"on_each_member's_sign": {"agree": 7, "disagree": 0}, "on_each_pair's_order": {"agree": 3, "disagree": 0, "too_close_to_tell": 18}, "mean_difference": 1.45, "mean_absolute_difference_as_percent_of_the_mean_size": 218.3, "mean_absolute_difference_in_changes_between_members_as_percent_of_their_mean_size": null}, "HISS against r²SCAN": {"on_each_member's_sign": {"agree": 7, "disagree": 0}, "on_each_pair's_order": {"agree": 4, "disagree": 0, "too_close_to_tell": 17}, "mean_difference": 1.43, "mean_absolute_difference_as_percent_of_the_mean_size": 215.7, "mean_absolute_difference_in_changes_between_members_as_percent_of_their_mean_size": null}, "HSE06, relaxed against r²SCAN": {"on_each_member's_sign": {"agree": 7, "disagree": 0}, "on_each_pair's_order": {"agree": 6, "disagree": 0, "too_close_to_tell": 15}, "mean_difference": 0.953, "mean_absolute_difference_as_percent_of_the_mean_size": 143.4, "mean_absolute_difference_in_changes_between_members_as_percent_of_their_mean_size": null}}}, {"quantity": "the mean over sites of the level (+1/0) over the valence edge, in eV", "methods_and_checks": ["Plane-wave PAW DFT in our DFT code, in periodic amorphous cells of about 72 metal atoms that a learned potential quenched and r²SCAN relaxed. r²SCAN found the structures, and the hybrids are single points there. DD-PBE0 has 1/ε∞ of exact exchange, and HISS is a double range-separated hybrid. Each site is an O that was chosen at random, apart from its cell's others. \"HSE06, relaxed\" is no single point, but has each structure converged again in HSE06. At each charge DFT relaxed starting structures about the site. Where a first round of those gave a form of the wanted sort, with an even number of electrons, a learned potential proposed more. The lowest form of that sort was taken, which needn't be the lowest in the cell. Where hops were searched, it then settled, step by step, into any lower minimum that it reaches with its charge kept, either over less than 0.2 eV or, if that minimum is no hop away, by a way no higher than its lowest hop. The film wasn't annealed about it. At −1 it's the ion N³⁻ at the chosen O's site, or within 2.5 Å of it. At 0 that N has one hole, and at +1 it's bonded to a neighbouring O, wherever the two then lie. A lone N with two holes, or one that is bonded to several O, wasn't searched. A single hole counts as trapped if two atoms have at least 0.45 of its spin in r²SCAN, by Hirshfeld's moments. r²SCAN tends to spread a hole, and to distort the film too little about it. It may find none where a hybrid would, and the hybrids' single points may bind one too weakly. That, or a missed form, would make the correlation energy U too low. A formation energy has the Fermi level at the same method's conduction edge, counts N from ½N₂ and O from ½O₂ at rest, and has Kumagai and Oba's correction for a charge's images. A level (q/q′) is the Fermi level at which those charges' lowest forms tie. Unless they say otherwise, levels are counted from the same method's conduction edge in the perfect cell, with its atoms at rest, so a positive one is in the band. The valence edge is that cell's highest filled level, and a level under it means that the holes would rather be in the band. Two charges' forms may lie at different places, and what is calculated from both then includes the energy of that move. A site that has no such form, as one that traps nothing, has no value. Two sites that lead to one form count once. The methods share their sites, so they can agree on a difference that is only the sites' scatter. At 30 sites of ten such defects in three compositions, r²SCAN's search was repeated with up to twice the starts and other random shakes. Of their 55 forms, 51 kept their energy within 0.05 eV. The other four differed by 0.3 to 0.5 eV (20 to 35% of r²SCAN's mean gap), two each way, so a search can miss a lower form. In cells four times as large, relaxed again in r²SCAN at the lower cutoff and with no new search, 55 formation energies moved by 0.13 eV, and 39 levels by 0.12 (root mean squares; both about 9% of that gap). Those of charged added O, of two holes and of two trapped electrons moved by up to 0.5. At the same structures, 16 r²SCAN levels differed in VASP by 0.04 eV, and 47 formation energies by 0.08 (root mean squares; 3 and 6% of that gap). From each method's conduction edge, 27 two-electron levels of added O, and of N, F or Cl in an O's place, lay on average 0.60 eV higher in r²SCAN than in the RPA with G₀W₀'s edge, and 0.42 higher in HSE06 (20 and 14% of G₀W₀'s gap). DD-PBE0's and HISS's differed from the RPA's by 2 and 4% of it (root mean squares). No energy or level of this defect in an amorphous film was compared with a measurement, so those and their trends with composition are unchecked. In crystals, the enthalpies of making Zn₃N₂, GaN and InN from their metals' oxides and N₂, with O₂ given off, were compared with measured ones, at 298 K and with r²SCAN's harmonic modes. HSE06's were 8% too low (0.39 eV for each N; a root mean square), which misses our bar of 0.2 eV, DD-PBE0's 8%, r²SCAN's 6% and HISS's 3%. HSE06's changes between metals were off by 22% of the measured changes, within our bar of 50%. In crystalline ZnO, the (0/−1) level's depth under the conduction edge was compared with a measured optical threshold. HSE06's was 45% too shallow (0.95 eV), which misses our bar of 0.3 eV, r²SCAN's 72%, DD-PBE0's 30% and HISS's 27%, though a threshold can overstate a level's depth. There HSE06 puts most of the neutral form's hole on N, as is observed. The level's change between oxides is unchecked. HSE06's gap of amorphous InGaZnO₄ is 21% under measured ones, and DD-PBE0's and HISS's are 8 to 9% over."], "members": [{"member": "In:Ga:Zn = 2:0:1, cooled at 30 K/ps", "note": "Over 15 of 16 sites, with a standard error of about 0.12.", "r²SCAN": 0.77, "HSE06": 1.82, "DD-PBE0": 2.17, "HISS": 2.19, "HSE06, relaxed": 1.87}, {"member": "In:Ga:Zn = 5:1:3, cooled at 10 K/ps", "note": "Over 11 of 12 sites, with a standard error of about 0.10.", "r²SCAN": 0.5, "HSE06": 1.6, "DD-PBE0": 2.01, "HISS": 2.05, "HSE06, relaxed": 1.61}, {"member": "In:Ga:Zn = 3:1:2, cooled at 10 K/ps", "note": "Over 13 of 14 sites, with a standard error of about 0.14.", "r²SCAN": 0.58, "HSE06": 1.67, "DD-PBE0": 2.1, "HISS": 2.03, "HSE06, relaxed": 1.69}, {"member": "In:Ga:Zn = 4:2:3, cooled at 10 K/ps", "note": "Over 11 of 12 sites, with a standard error of about 0.07.", "r²SCAN": 0.39, "HSE06": 1.44, "DD-PBE0": 1.92, "HISS": 1.82, "HSE06, relaxed": 1.48}, {"member": "In:Ga:Zn = 1:1:1, cooled at 10 K/ps", "note": "Over 31 of 32 sites, with a standard error of about 0.08.", "r²SCAN": 0.42, "HSE06": 1.49, "DD-PBE0": 2.0, "HISS": 1.85, "HSE06, relaxed": 1.51}, {"member": "In:Ga:Zn = 1:3:2, cooled at 10 K/ps", "note": "Over 15 of 16 sites, with a standard error of about 0.12.", "r²SCAN": 0.59, "HSE06": 1.67, "DD-PBE0": 2.28, "HISS": 2.02, "HSE06, relaxed": 1.71}, {"member": "In:Ga:Zn = 0:2:1, cooled at 10 K/ps", "note": "Over 16 of 16 sites, with a standard error of about 0.07.", "r²SCAN": 0.49, "HSE06": 1.6, "DD-PBE0": 2.32, "HISS": 1.96, "HSE06, relaxed": 1.62}], "agreement": {"margin": 0.2, "all methods": {"on_each_member's_sign": {"agree": 7, "disagree": 0}, "on_each_pair's_order": {"agree": 1, "disagree": 0, "too_close_to_tell": 20}}, "HSE06 against r²SCAN": {"on_each_member's_sign": {"agree": 7, "disagree": 0}, "on_each_pair's_order": {"agree": 4, "disagree": 0, "too_close_to_tell": 17}, "mean_difference": 1.08, "mean_absolute_difference_as_percent_of_the_mean_size": 201.9, "mean_absolute_difference_in_changes_between_members_as_percent_of_their_mean_size": null}, "DD-PBE0 against r²SCAN": {"on_each_member's_sign": {"agree": 7, "disagree": 0}, "on_each_pair's_order": {"agree": 1, "disagree": 0, "too_close_to_tell": 20}, "mean_difference": 1.58, "mean_absolute_difference_as_percent_of_the_mean_size": 295.7, "mean_absolute_difference_in_changes_between_members_as_percent_of_their_mean_size": null}, "HISS against r²SCAN": {"on_each_member's_sign": {"agree": 7, "disagree": 0}, "on_each_pair's_order": {"agree": 3, "disagree": 0, "too_close_to_tell": 18}, "mean_difference": 1.45, "mean_absolute_difference_as_percent_of_the_mean_size": 272.2, "mean_absolute_difference_in_changes_between_members_as_percent_of_their_mean_size": null}, "HSE06, relaxed against r²SCAN": {"on_each_member's_sign": {"agree": 7, "disagree": 0}, "on_each_pair's_order": {"agree": 4, "disagree": 0, "too_close_to_tell": 17}, "mean_difference": 1.11, "mean_absolute_difference_as_percent_of_the_mean_size": 207.2, "mean_absolute_difference_in_changes_between_members_as_percent_of_their_mean_size": null}}}, {"quantity": "the mean over sites of the level (0/−1) over the valence edge, in eV", "methods_and_checks": ["Plane-wave PAW DFT in our DFT code, in periodic amorphous cells of about 72 metal atoms that a learned potential quenched and r²SCAN relaxed. r²SCAN found the structures, and the hybrids are single points there. DD-PBE0 has 1/ε∞ of exact exchange, and HISS is a double range-separated hybrid. Each site is an O that was chosen at random, apart from its cell's others. \"HSE06, relaxed\" is no single point, but has each structure converged again in HSE06. At each charge DFT relaxed starting structures about the site. Where a first round of those gave a form of the wanted sort, with an even number of electrons, a learned potential proposed more. The lowest form of that sort was taken, which needn't be the lowest in the cell. Where hops were searched, it then settled, step by step, into any lower minimum that it reaches with its charge kept, either over less than 0.2 eV or, if that minimum is no hop away, by a way no higher than its lowest hop. The film wasn't annealed about it. At −1 it's the ion N³⁻ at the chosen O's site, or within 2.5 Å of it. At 0 that N has one hole, and at +1 it's bonded to a neighbouring O, wherever the two then lie. A lone N with two holes, or one that is bonded to several O, wasn't searched. A single hole counts as trapped if two atoms have at least 0.45 of its spin in r²SCAN, by Hirshfeld's moments. r²SCAN tends to spread a hole, and to distort the film too little about it. It may find none where a hybrid would, and the hybrids' single points may bind one too weakly. That, or a missed form, would make the correlation energy U too low. A formation energy has the Fermi level at the same method's conduction edge, counts N from ½N₂ and O from ½O₂ at rest, and has Kumagai and Oba's correction for a charge's images. A level (q/q′) is the Fermi level at which those charges' lowest forms tie. Unless they say otherwise, levels are counted from the same method's conduction edge in the perfect cell, with its atoms at rest, so a positive one is in the band. The valence edge is that cell's highest filled level, and a level under it means that the holes would rather be in the band. Two charges' forms may lie at different places, and what is calculated from both then includes the energy of that move. A site that has no such form, as one that traps nothing, has no value. Two sites that lead to one form count once. The methods share their sites, so they can agree on a difference that is only the sites' scatter. At 30 sites of ten such defects in three compositions, r²SCAN's search was repeated with up to twice the starts and other random shakes. Of their 55 forms, 51 kept their energy within 0.05 eV. The other four differed by 0.3 to 0.5 eV (20 to 35% of r²SCAN's mean gap), two each way, so a search can miss a lower form. In cells four times as large, relaxed again in r²SCAN at the lower cutoff and with no new search, 55 formation energies moved by 0.13 eV, and 39 levels by 0.12 (root mean squares; both about 9% of that gap). Those of charged added O, of two holes and of two trapped electrons moved by up to 0.5. At the same structures, 16 r²SCAN levels differed in VASP by 0.04 eV, and 47 formation energies by 0.08 (root mean squares; 3 and 6% of that gap). From each method's conduction edge, 27 two-electron levels of added O, and of N, F or Cl in an O's place, lay on average 0.60 eV higher in r²SCAN than in the RPA with G₀W₀'s edge, and 0.42 higher in HSE06 (20 and 14% of G₀W₀'s gap). DD-PBE0's and HISS's differed from the RPA's by 2 and 4% of it (root mean squares). No energy or level of this defect in an amorphous film was compared with a measurement, so those and their trends with composition are unchecked. In crystals, the enthalpies of making Zn₃N₂, GaN and InN from their metals' oxides and N₂, with O₂ given off, were compared with measured ones, at 298 K and with r²SCAN's harmonic modes. HSE06's were 8% too low (0.39 eV for each N; a root mean square), which misses our bar of 0.2 eV, DD-PBE0's 8%, r²SCAN's 6% and HISS's 3%. HSE06's changes between metals were off by 22% of the measured changes, within our bar of 50%. In crystalline ZnO, the (0/−1) level's depth under the conduction edge was compared with a measured optical threshold. HSE06's was 45% too shallow (0.95 eV), which misses our bar of 0.3 eV, r²SCAN's 72%, DD-PBE0's 30% and HISS's 27%, though a threshold can overstate a level's depth. There HSE06 puts most of the neutral form's hole on N, as is observed. The level's change between oxides is unchecked. HSE06's gap of amorphous InGaZnO₄ is 21% under measured ones, and DD-PBE0's and HISS's are 8 to 9% over."], "members": [{"member": "In:Ga:Zn = 2:0:1, cooled at 30 K/ps", "note": "Over 15 of 16 sites, with a standard error of about 0.07.", "r²SCAN": 0.78, "HSE06": 1.53, "DD-PBE0": 1.9, "HISS": 2.13, "HSE06, relaxed": 1.57}, {"member": "In:Ga:Zn = 5:1:3, cooled at 10 K/ps", "note": "Over 10 of 12 sites, with a standard error of about 0.15.", "r²SCAN": 0.8, "HSE06": 1.56, "DD-PBE0": 1.98, "HISS": 2.18, "HSE06, relaxed": 1.58}, {"member": "In:Ga:Zn = 3:1:2, cooled at 10 K/ps", "note": "Over 13 of 14 sites, with a standard error of about 0.16.", "r²SCAN": 0.81, "HSE06": 1.59, "DD-PBE0": 2.05, "HISS": 2.21, "HSE06, relaxed": 1.6}, {"member": "In:Ga:Zn = 4:2:3, cooled at 10 K/ps", "note": "Over 12 of 12 sites, with a standard error of about 0.11.", "r²SCAN": 0.69, "HSE06": 1.49, "DD-PBE0": 2.0, "HISS": 2.19, "HSE06, relaxed": 1.52}, {"member": "In:Ga:Zn = 1:1:1, cooled at 10 K/ps", "note": "Over 32 of 32 sites, with a standard error of about 0.06.", "r²SCAN": 0.86, "HSE06": 1.65, "DD-PBE0": 2.21, "HISS": 2.28, "HSE06, relaxed": 1.67}, {"member": "In:Ga:Zn = 1:3:2, cooled at 10 K/ps", "note": "Over 14 of 16 sites, with a standard error of about 0.09.", "r²SCAN": 0.86, "HSE06": 1.65, "DD-PBE0": 2.34, "HISS": 2.31, "HSE06, relaxed": 1.69}, {"member": "In:Ga:Zn = 0:2:1, cooled at 10 K/ps", "note": "Over 16 of 16 sites, with a standard error of about 0.12.", "r²SCAN": 0.86, "HSE06": 1.69, "DD-PBE0": 2.51, "HISS": 2.35, "HSE06, relaxed": 1.7}], "agreement": {"margin": 0.22, "all methods": {"on_each_member's_sign": {"agree": 7, "disagree": 0}, "on_each_pair's_order": {"agree": 0, "disagree": 0, "too_close_to_tell": 21}}, "HSE06 against r²SCAN": {"on_each_member's_sign": {"agree": 7, "disagree": 0}, "on_each_pair's_order": {"agree": 0, "disagree": 0, "too_close_to_tell": 21}, "mean_difference": 0.786, "mean_absolute_difference_as_percent_of_the_mean_size": 97.2, "mean_absolute_difference_in_changes_between_members_as_percent_of_their_mean_size": null}, "DD-PBE0 against r²SCAN": {"on_each_member's_sign": {"agree": 7, "disagree": 0}, "on_each_pair's_order": {"agree": 0, "disagree": 0, "too_close_to_tell": 21}, "mean_difference": 1.33, "mean_absolute_difference_as_percent_of_the_mean_size": 164.8, "mean_absolute_difference_in_changes_between_members_as_percent_of_their_mean_size": null}, "HISS against r²SCAN": {"on_each_member's_sign": {"agree": 7, "disagree": 0}, "on_each_pair's_order": {"agree": 0, "disagree": 0, "too_close_to_tell": 21}, "mean_difference": 1.43, "mean_absolute_difference_as_percent_of_the_mean_size": 176.5, "mean_absolute_difference_in_changes_between_members_as_percent_of_their_mean_size": null}, "HSE06, relaxed against r²SCAN": {"on_each_member's_sign": {"agree": 7, "disagree": 0}, "on_each_pair's_order": {"agree": 0, "disagree": 0, "too_close_to_tell": 21}, "mean_difference": 0.81, "mean_absolute_difference_as_percent_of_the_mean_size": 100.2, "mean_absolute_difference_in_changes_between_members_as_percent_of_their_mean_size": null}}}, {"quantity": "the mean over sites of the correlation energy U, which is the second electron's level less the first's, in eV", "methods_and_checks": ["Plane-wave PAW DFT in our DFT code, in periodic amorphous cells of about 72 metal atoms that a learned potential quenched and r²SCAN relaxed. r²SCAN found the structures, and the hybrids are single points there. DD-PBE0 has 1/ε∞ of exact exchange, and HISS is a double range-separated hybrid. Each site is an O that was chosen at random, apart from its cell's others. \"HSE06, relaxed\" is no single point, but has each structure converged again in HSE06. At each charge DFT relaxed starting structures about the site. Where a first round of those gave a form of the wanted sort, with an even number of electrons, a learned potential proposed more. The lowest form of that sort was taken, which needn't be the lowest in the cell. Where hops were searched, it then settled, step by step, into any lower minimum that it reaches with its charge kept, either over less than 0.2 eV or, if that minimum is no hop away, by a way no higher than its lowest hop. The film wasn't annealed about it. At −1 it's the ion N³⁻ at the chosen O's site, or within 2.5 Å of it. At 0 that N has one hole, and at +1 it's bonded to a neighbouring O, wherever the two then lie. A lone N with two holes, or one that is bonded to several O, wasn't searched. A single hole counts as trapped if two atoms have at least 0.45 of its spin in r²SCAN, by Hirshfeld's moments. r²SCAN tends to spread a hole, and to distort the film too little about it. It may find none where a hybrid would, and the hybrids' single points may bind one too weakly. That, or a missed form, would make the correlation energy U too low. A formation energy has the Fermi level at the same method's conduction edge, counts N from ½N₂ and O from ½O₂ at rest, and has Kumagai and Oba's correction for a charge's images. A level (q/q′) is the Fermi level at which those charges' lowest forms tie. Unless they say otherwise, levels are counted from the same method's conduction edge in the perfect cell, with its atoms at rest, so a positive one is in the band. The valence edge is that cell's highest filled level, and a level under it means that the holes would rather be in the band. Two charges' forms may lie at different places, and what is calculated from both then includes the energy of that move. A site that has no such form, as one that traps nothing, has no value. Two sites that lead to one form count once. The methods share their sites, so they can agree on a difference that is only the sites' scatter. At 30 sites of ten such defects in three compositions, r²SCAN's search was repeated with up to twice the starts and other random shakes. Of their 55 forms, 51 kept their energy within 0.05 eV. The other four differed by 0.3 to 0.5 eV (20 to 35% of r²SCAN's mean gap), two each way, so a search can miss a lower form. In cells four times as large, relaxed again in r²SCAN at the lower cutoff and with no new search, 55 formation energies moved by 0.13 eV, and 39 levels by 0.12 (root mean squares; both about 9% of that gap). Those of charged added O, of two holes and of two trapped electrons moved by up to 0.5. At the same structures, 16 r²SCAN levels differed in VASP by 0.04 eV, and 47 formation energies by 0.08 (root mean squares; 3 and 6% of that gap). From each method's conduction edge, 27 two-electron levels of added O, and of N, F or Cl in an O's place, lay on average 0.60 eV higher in r²SCAN than in the RPA with G₀W₀'s edge, and 0.42 higher in HSE06 (20 and 14% of G₀W₀'s gap). DD-PBE0's and HISS's differed from the RPA's by 2 and 4% of it (root mean squares). No energy or level of this defect in an amorphous film was compared with a measurement, so those and their trends with composition are unchecked. In crystals, the enthalpies of making Zn₃N₂, GaN and InN from their metals' oxides and N₂, with O₂ given off, were compared with measured ones, at 298 K and with r²SCAN's harmonic modes. HSE06's were 8% too low (0.39 eV for each N; a root mean square), which misses our bar of 0.2 eV, DD-PBE0's 8%, r²SCAN's 6% and HISS's 3%. HSE06's changes between metals were off by 22% of the measured changes, within our bar of 50%. In crystalline ZnO, the (0/−1) level's depth under the conduction edge was compared with a measured optical threshold. HSE06's was 45% too shallow (0.95 eV), which misses our bar of 0.3 eV, r²SCAN's 72%, DD-PBE0's 30% and HISS's 27%, though a threshold can overstate a level's depth. There HSE06 puts most of the neutral form's hole on N, as is observed. The level's change between oxides is unchecked. HSE06's gap of amorphous InGaZnO₄ is 21% under measured ones, and DD-PBE0's and HISS's are 8 to 9% over."], "members": [{"member": "In:Ga:Zn = 2:0:1, cooled at 30 K/ps", "note": "Over 15 of 16 sites, with a standard error of about 0.15.", "r²SCAN": 0.01, "HSE06": -0.29, "DD-PBE0": -0.28, "HISS": -0.06, "HSE06, relaxed": -0.29}, {"member": "In:Ga:Zn = 5:1:3, cooled at 10 K/ps", "note": "Over 10 of 12 sites, with a standard error of about 0.22.", "r²SCAN": 0.31, "HSE06": -0.03, "DD-PBE0": -0.02, "HISS": 0.13, "HSE06, relaxed": -0.03}, {"member": "In:Ga:Zn = 3:1:2, cooled at 10 K/ps", "note": "Over 13 of 14 sites, with a standard error of about 0.26.", "r²SCAN": 0.23, "HSE06": -0.08, "DD-PBE0": -0.06, "HISS": 0.18, "HSE06, relaxed": -0.1}, {"member": "In:Ga:Zn = 4:2:3, cooled at 10 K/ps", "note": "Over 11 of 12 sites, with a standard error of about 0.15.", "r²SCAN": 0.29, "HSE06": 0.02, "DD-PBE0": 0.06, "HISS": 0.32, "HSE06, relaxed": 0.01}, {"member": "In:Ga:Zn = 1:1:1, cooled at 10 K/ps", "note": "Over 31 of 32 sites, with a standard error of about 0.10.", "r²SCAN": 0.42, "HSE06": 0.14, "DD-PBE0": 0.19, "HISS": 0.41, "HSE06, relaxed": 0.14}, {"member": "In:Ga:Zn = 1:3:2, cooled at 10 K/ps", "note": "Over 14 of 16 sites, with a standard error of about 0.18.", "r²SCAN": 0.31, "HSE06": 0.03, "DD-PBE0": 0.1, "HISS": 0.34, "HSE06, relaxed": 0.02}, {"member": "In:Ga:Zn = 0:2:1, cooled at 10 K/ps", "note": "Over 16 of 16 sites, with a standard error of about 0.13.", "r²SCAN": 0.36, "HSE06": 0.09, "DD-PBE0": 0.19, "HISS": 0.38, "HSE06, relaxed": 0.09}], "agreement": {"margin": 0.36, "all methods": {"on_each_member's_sign": {"agree": 0, "disagree": 0, "too_close_to_tell": 7}, "on_each_pair's_order": {"agree": 1, "disagree": 0, "too_close_to_tell": 20}}, "HSE06 against r²SCAN": {"on_each_member's_sign": {"agree": 0, "disagree": 0, "too_close_to_tell": 7}, "on_each_pair's_order": {"agree": 1, "disagree": 0, "too_close_to_tell": 20}, "mean_difference": -0.293, "mean_absolute_difference_as_percent_of_the_mean_size": null, "mean_absolute_difference_in_changes_between_members_as_percent_of_their_mean_size": null}, "DD-PBE0 against r²SCAN": {"on_each_member's_sign": {"agree": 0, "disagree": 0, "too_close_to_tell": 7}, "on_each_pair's_order": {"agree": 1, "disagree": 0, "too_close_to_tell": 20}, "mean_difference": -0.25, "mean_absolute_difference_as_percent_of_the_mean_size": null, "mean_absolute_difference_in_changes_between_members_as_percent_of_their_mean_size": null}, "HISS against r²SCAN": {"on_each_member's_sign": {"agree": 1, "disagree": 0, "too_close_to_tell": 6}, "on_each_pair's_order": {"agree": 1, "disagree": 0, "too_close_to_tell": 20}, "mean_difference": -0.0329, "mean_absolute_difference_as_percent_of_the_mean_size": null, "mean_absolute_difference_in_changes_between_members_as_percent_of_their_mean_size": null}, "HSE06, relaxed against r²SCAN": {"on_each_member's_sign": {"agree": 0, "disagree": 0, "too_close_to_tell": 7}, "on_each_pair's_order": {"agree": 1, "disagree": 0, "too_close_to_tell": 20}, "mean_difference": -0.299, "mean_absolute_difference_as_percent_of_the_mean_size": null, "mean_absolute_difference_in_changes_between_members_as_percent_of_their_mean_size": null}}}, {"quantity": "the mean over sites of the formation energy at charge +1, in eV"}, {"quantity": "the mean over sites of the formation energy at charge 0, in eV"}, {"quantity": "the mean over sites of the formation energy at charge −1, in eV"}, {"quantity": "the mean over sites of the energy of filling the same site's vacancy from ½N₂, from charge 0 to −1, with electrons at the conduction edge, in eV"}, {"quantity": "the mean over sites of the energy of filling the same site's vacancy from ½N₂, from charge +2 to −1, with electrons at the conduction edge, in eV"}]}